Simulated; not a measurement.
{"formula": "Nb3TeBr4Cl3", "space_group": "P3m1", "property": "orbital make-up of the electronic states", "method": {"name": "r²SCAN+rVV10, with Löwdin's projections of the states", "program": "our DFT code", "known_error": "In our tests on 61 crystals, our DFT code and VASP agreed within 0.05 eV on a centre and 1 point on a share nine times in ten, but another choice of orbitals often changes a share by 10 to 60% of itself, and typically moves a centre by 0.1 eV, or by 0.3 for an early metal's d and 0.7 for a metal's p."}, "notes": ["Our DFT code projects the states on free atoms' orbitals, made orthogonal by Löwdin's method, and our own script averages over energy, so counts and shares are approximate.", "A shell's centre is the mean energy of the middle 80% of its filled states, over all its element's atoms, and its marks are the means around their 10% and 90% points. Its count includes its share of the bonds, so a formally empty shell has one too.", "Energies are from the valence-band top, and states are counted down to −17 eV. A shell may have gaps between its marks, so its centre is a mean and needn't be a level. Weight in a distant band can pull a mark far out, and the centre too.", "The shares of the highest filled and the lowest empty state are means over any states that are degenerate with them. Those within 0.3 eV can differ, since a flatter band nearby can outweigh that state.", "The rest of the states lies in shells that aren't named, such as most elements' outer s, or in no orbital, as between the atoms. Most metals' empty p shells aren't projected on, so their neighbours' counts and shares take in part of that weight.", "These states are calculated without spin–orbit coupling, which would split Br 4p and Te 5p."], "caution": "The crystal's structure or ground state is in some doubt; see the notes after the results.", "structure": {"cell": {"a": 7.103, "c": 6.597}, "sites": [["Nb", "3d", 0.1362, 0.8638, 0], ["Te", "1a", 0, 0, 0.3199], ["Br", "1b", "1/3", "2/3", 0.7745], ["Br", "3d", 0.5013, 0.4987, 0.2148], ["Cl", "3d", 0.8358, 0.1642, 0.7657]], "relaxed_in": "r²SCAN+rVV10", "starting_structure": "a calculated one, made by putting other elements into a structure from the Materials Project or the Crystallography Open Database and relaxing it with the learned potential PET-OMat"}, "values": {"filled_shells": {"Nb 4d": {"electrons_per_atom": 4.0, "centre_eV": -2.51, "lower_mark_eV": null, "upper_mark_eV": -0.1}, "Te 5s": {"electrons_per_atom": 1.8, "centre_eV": -10.64, "lower_mark_eV": -10.8, "upper_mark_eV": -6.5}, "Te 5p": {"electrons_per_atom": 4.0, "centre_eV": -2.13, "lower_mark_eV": -4.6, "upper_mark_eV": -0.8}, "Br 4p": {"electrons_per_atom": 5.3, "centre_eV": -3.29, "lower_mark_eV": -5.0, "upper_mark_eV": -1.7}, "Cl 3p": {"electrons_per_atom": 5.2, "centre_eV": -4.76, "lower_mark_eV": -5.7, "upper_mark_eV": -3.0}}, "shares_within_0.3_eV_of_the_valence_band_top_percent": {"Nb 4d": 80, "Br 4p": 8, "Te 5p": 7, "Cl 3p": 3, "the rest": 2}, "shares_within_0.3_eV_of_the_conduction_band_bottom_percent": {"Nb 4d": 71, "Cl 3p": 17, "Br 4p": 6, "Te 5p": 1, "the rest": 4}, "shares_of_the_highest_filled_state_percent": {"Nb 4d": 77, "Br 4p": 11, "Te 5p": 6, "Cl 3p": 3, "the rest": 3}, "shares_of_the_lowest_empty_state_percent": {"Nb 4d": 72, "Cl 3p": 17, "Br 4p": 5, "Te 5p": 1, "the rest": 4}}, "ground_state": {"method": "r²SCAN+rVV10", "program": "our DFT code", "energy_above_hull_meV_per_atom": 2, "magnetic_order": "none"}, "notes_on_the_results": {"notes": ["Part of Nb 4d lies far down, among the s bands, which pull its lower mark down to −7.9 eV, so that isn't given as a value.", "The remaining notes are on the crystal's structure and ground state.", "At its size, the gap in r²SCAN+rVV10 is typically 20 to 40% too narrow, by our tests, and can be under half the real one."]}, "run_times": {"this_property": ["Our DFT code, r²SCAN+rVV10 single point with density of states (11 atoms, 5×5×5 k-mesh, 9×9×9 k-mesh for the density of states): 20 s on 16 vCPUs (AMD EPYC)."]}}